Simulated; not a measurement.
{"material": "amorphous Zr₀.₈Ga₀.₂O₁.₉ on GaN", "family": "amorphous insulators on GaN and silicon carbide", "design": {"channel": "GaN", "host": "Zr", "guest": "Ga", "share": 0.2, "nitrogen": 0}, "what": "one cell of amorphous Zr₀.₈Ga₀.₂O₁.₉", "formula": "Ga8Zr32O76", "method": "Quenched from the melt with the learned potential PET-MAD, which also gave the vibrations, and relaxed with its cell in r²SCAN (our DFT code). The gap with vibrations is from one snapshot, so its difference from the gap at rest is noisy. A gap is at Γ. It passes over one filled level for every 20 anions, and up to as many empty ones that are spread over fewer than ten atoms. The optical permittivity is from r²SCAN in VASP.", "check_against_measurements": {"summary": "Barriers for holes were compared with 18 photoemission values from three groups, mostly of simple oxides on GaN. A change of insulator within one group's values was 0.63 eV off, against 1.03 eV for predicting no change, but among the metal oxides alone it was hardly better than predicting no change. Barriers for electrons failed the same check (1.6 eV off, no better than no change), and oxynitrides, the interface's own dipole and the other properties are unchecked.", "properties": {"barrier for holes": {"bar": "missed, with an error in a change of 0.63 eV, where 0.5 was allowed and predicting no change gives 1.03", "least_change_taken_as_resolved": "0.65 eV"}}, "failed": {"barrier for electrons": "an error in a change of 1.63 eV, against a bar of 0.50 and 1.60 for predicting no change"}}, "known_limit": "Against 12 measured cases on GaN and SiC, ten of this method's conduction edges were within about 0.8 eV, as often high as low. MgO's was about 3 eV too low, and that of an oxide of Al and Ti 1.5 eV too high. So a change in the barrier for electrons between insulators was no better than predicting none.", "caveats": ["By our own rule, a cell is partly crystallised if its cations' strongest Bragg peak is over half a perfect crystal's. Glassy ones have 0.15 to 0.4 of it, and some lie between.", "The hybrid's gaps of these glasses can miss those of real films by about 2 eV either way. Silica's is 9.9 eV against a measured 8.9 (Afanas'ev and Stesmans, 2000), and MgO's barriers on GaN are 2.3 eV for holes and 0.1 for electrons, against a measured 1.2 and 2.8 (Supardan and colleagues, 2019)."], "quench_ps": 13.8, "partly_crystallised": false, "density_g_cm3": 4.918, "optical_permittivity_zz": 4.133, "gap_ev": {"r2scan": 4.17, "hse06": 4.932, "dielectric_dependent_pbe0": 5.622, "dielectric_dependent_pbe0_with_vibrations": 5.337}, "cations": {"Ga": {"anions_around": 4.5, "median_bond_angstrom": 1.898}, "Zr": {"anions_around": 6.406, "median_bond_angstrom": 2.135}}, "largest_force_left_ev_angstrom": 0.01, "structure_from_learned_potential": {"lattice_angstrom": [[11.691, 0.0, 0.0], [0.0, 11.691, 0.0], [0.0, 0.0, 11.691]], "sites_fractional": [["O", 0.7526, 0.6309, 0.0848], ["Ga", 0.463, 0.1709, 0.3119], ["O", 0.735, 0.9487, 0.37], ["O", 0.5567, 0.3924, 0.9688], ["Zr", 0.9601, 0.419, 0.6106], ["O", 0.9336, 0.6322, 0.7927], ["Zr", 0.1561, 0.926, 0.6557], ["O", 0.2139, 0.3588, 0.1553], ["Zr", 0.1127, 0.3608, 0.3021], ["O", 0.3318, 0.9042, 0.9495], ["O", 0.5222, 0.2087, 0.4507], ["Zr", 0.4859, 0.2537, 0.6194], ["O", 0.0155, 0.6304, 0.0712], ["Zr", 0.8569, 0.6777, 0.6321], ["O", 0.4019, 0.8122, 0.5681], ["O", 0.2403, 0.1046, 0.9346], ["Zr", 0.7709, 0.8003, 0.0977], ["Zr", 0.6728, 0.4761, 0.6961], ["O", 0.1251, 0.5436, 0.885], ["Zr", 0.8997, 0.896, 0.3628], ["O", 0.9984, 0.9938, 0.6995], ["O", 0.7831, 0.1979, 0.1244], ["O", 0.6645, 0.178, 0.9193], ["O", 0.4905, 0.5341, 0.1819], ["O", 0.5123, 0.9979, 0.8334], ["Zr", 0.698, 0.0554, 0.2204], ["O", 0.4903, 0.0736, 0.6001], ["O", 0.5964, 0.3125, 0.7564], ["Zr", 0.2533, 0.4604, 0.5159], ["O", 0.3248, 0.917, 0.3199], ["O", 0.4017, 0.2022, 0.7759], ["Zr", 0.947, 0.8969, 0.8538], ["O", 0.8942, 0.0546, 0.2511], ["O", 0.67, 0.8222, 0.9372], ["O", 0.1747, 0.7634, 0.6012], ["O", 0.3064, 0.9743, 0.7204], ["O", 0.6403, 0.8623, 0.1905], ["Zr", 0.3905, 0.6493, 0.674], ["Zr", 0.1939, 0.0307, 0.3143], ["O", 0.7259, 0.1424, 0.6157], ["O", 0.0921, 0.399, 0.481], ["Zr", 0.6101, 0.256, 0.0675], ["Zr", 0.8806, 0.5993, 0.9511], ["O", 0.9143, 0.3282, 0.3151], ["Ga", 0.1908, 0.9656, 0.0084], ["Ga", 0.622, 0.6992, 0.8434], ["Zr", 0.9288, 0.1703, 0.386], ["O", 0.8118, 0.5121, 0.5805], ["O", 0.1957, 0.6996, 0.3081], ["O", 0.8919, 0.7787, 0.9672], ["O", 0.5341, 0.0193, 0.3232], ["Ga", 0.2061, 0.4194, 0.8116], ["O", 0.4324, 0.7222, 0.3516], ["O", 0.1704, 0.8165, 0.0643], ["Zr", 0.9331, 0.1037, 0.0696], ["Ga", 0.4504, 0.3173, 0.8754], ["O", 0.0911, 0.8206, 0.8012], ["O", 0.0253, 0.4662, 0.2028], ["O", 0.0622, 0.3616, 0.7455], ["O", 0.7086, 0.5594, 0.885], ["Ga", 0.7364, 0.2744, 0.5074], ["Zr", 0.1151, 0.6524, 0.7465], ["O", 0.0299, 0.9941, 0.9729], ["Zr", 0.8746, 0.3587, 0.1521], ["Zr", 0.2757, 0.7868, 0.4473], ["O", 0.6534, 0.9239, 0.5964], ["O", 0.3207, 0.1632, 0.2569], ["O", 0.7962, 0.9798, 0.0605], ["O", 0.9036, 0.1979, 0.9059], ["O", 0.1924, 0.9563, 0.4887], ["O", 0.6291, 0.3715, 0.5539], ["O", 0.3255, 0.6163, 0.5081], ["O", 0.2883, 0.693, 0.8108], ["Zr", 0.2616, 0.2115, 0.0774], ["Zr", 0.1258, 0.4849, 0.0537], ["O", 0.0717, 0.9037, 0.2932], ["O", 0.8445, 0.8274, 0.7283], ["O", 0.2304, 0.5226, 0.6809], ["O", 0.5065, 0.5301, 0.6851], ["O", 0.4226, 0.2316, 0.0238], ["Zr", 0.6517, 0.9962, 0.9341], ["O", 0.0078, 0.2433, 0.1232], ["Zr", 0.476, 0.852, 0.2546], ["Ga", 0.0007, 0.3169, 0.8875], ["O", 0.5019, 0.6542, 0.9573], ["Zr", 0.8316, 0.966, 0.6286], ["O", 0.1005, 0.1824, 0.3532], ["Zr", 0.4878, 0.916, 0.6745], ["O", 0.2542, 0.5992, 0.0925], ["O", 0.017, 0.5887, 0.6072], ["O", 0.9253, 0.0271, 0.4859], ["O", 0.826, 0.3638, 0.7421], ["Zr", 0.3378, 0.7353, 0.9758], ["O", 0.7105, 0.4041, 0.1195], ["O", 0.3493, 0.3342, 0.5644], ["Zr", 0.6005, 0.5364, 0.0492], ["O", 0.5853, 0.2165, 0.2293], ["O", 0.7399, 0.1658, 0.3893], ["O", 0.3481, 0.43, 0.8638], ["O", 0.6987, 0.6563, 0.697], ["Zr", 0.7585, 0.2101, 0.784], ["O", 0.1733, 0.0605, 0.1401], ["O", 0.4011, 0.7599, 0.139], ["Ga", 0.3612, 0.0597, 0.8448], ["O", 0.5061, 0.7633, 0.7559], ["O", 0.5881, 0.0583, 0.0818], ["Zr", 0.6209, 0.0525, 0.4778], ["O", 0.8931, 0.2772, 0.5295], ["O", 0.8994, 0.7865, 0.2222], ["O", 0.7893, 0.0243, 0.805], ["Zr", 0.3495, 0.6, 0.2437], ["O", 0.9377, 0.4311, 0.9886], ["O", 0.1493, 0.3269, 0.9499], ["Zr", 0.0801, 0.7487, 0.1852], ["O", 0.8766, 0.8086, 0.5119], ["O", 0.2595, 0.4662, 0.3384]]}, "structure_after_r2scan": {"lattice_angstrom": [[11.247, 0.099, 0.098], [0.099, 11.896, -0.044], [0.098, -0.044, 11.845]], "sites_fractional": [["O", 0.7555, 0.6349, 0.0777], ["Ga", 0.4556, 0.1732, 0.3097], ["O", 0.7282, 0.9528, 0.377], ["O", 0.5628, 0.3914, 0.9716], ["Zr", 0.9584, 0.4197, 0.6132], ["O", 0.9294, 0.6253, 0.7834], ["Zr", 0.1486, 0.9259, 0.6588], ["O", 0.2229, 0.3574, 0.1586], ["Zr", 0.1178, 0.357, 0.3063], ["O", 0.3416, 0.889, 0.9627], ["O", 0.5038, 0.207, 0.4517], ["Zr", 0.4743, 0.261, 0.6197], ["O", 0.0132, 0.6201, 0.0816], ["Zr", 0.8555, 0.676, 0.6273], ["O", 0.4022, 0.8196, 0.5724], ["O", 0.2464, 0.0972, 0.9454], ["Zr", 0.7793, 0.8002, 0.0856], ["Zr", 0.6693, 0.4765, 0.7005], ["O", 0.1157, 0.5514, 0.8921], ["Zr", 0.8961, 0.8892, 0.3606], ["O", 0.9887, 0.9987, 0.6993], ["O", 0.7922, 0.188, 0.1225], ["O", 0.6628, 0.1777, 0.9179], ["O", 0.4986, 0.5315, 0.1836], ["O", 0.5036, 0.0126, 0.8349], ["Zr", 0.696, 0.0624, 0.2278], ["O", 0.4814, 0.0813, 0.6093], ["O", 0.5852, 0.3163, 0.7602], ["Zr", 0.2447, 0.4766, 0.5179], ["O", 0.3276, 0.9142, 0.3183], ["O", 0.378, 0.2259, 0.7734], ["Zr", 0.9255, 0.9085, 0.8593], ["O", 0.8949, 0.0464, 0.2508], ["O", 0.6699, 0.8266, 0.9329], ["O", 0.1754, 0.7637, 0.6051], ["O", 0.2973, 0.9825, 0.7266], ["O", 0.6545, 0.8778, 0.1859], ["Zr", 0.3885, 0.6597, 0.6757], ["Zr", 0.1895, 0.0217, 0.3155], ["O", 0.7224, 0.1442, 0.6128], ["O", 0.087, 0.4007, 0.4779], ["Zr", 0.6108, 0.2552, 0.0669], ["Zr", 0.8916, 0.5925, 0.9454], ["O", 0.9233, 0.3089, 0.3048], ["Ga", 0.1977, 0.9564, 0.0088], ["Ga", 0.623, 0.7008, 0.8448], ["Zr", 0.9297, 0.1652, 0.3946], ["O", 0.8072, 0.5117, 0.5802], ["O", 0.2005, 0.6987, 0.3162], ["O", 0.903, 0.7685, 0.9567], ["O", 0.5298, 0.0258, 0.3228], ["Ga", 0.209, 0.4326, 0.8127], ["O", 0.4457, 0.7256, 0.3554], ["O", 0.1669, 0.8114, 0.0676], ["Zr", 0.9555, 0.0852, 0.0813], ["Ga", 0.4499, 0.3294, 0.8766], ["O", 0.0801, 0.8254, 0.7957], ["O", 0.0262, 0.4538, 0.2018], ["O", 0.0674, 0.369, 0.7467], ["O", 0.7154, 0.5542, 0.8831], ["Ga", 0.7321, 0.2733, 0.5112], ["Zr", 0.1119, 0.661, 0.7498], ["O", 0.0419, 0.9901, 0.9589], ["Zr", 0.8827, 0.3454, 0.1446], ["Zr", 0.2776, 0.7896, 0.4502], ["O", 0.646, 0.9279, 0.595], ["O", 0.315, 0.152, 0.2441], ["O", 0.8192, 0.9718, 0.0235], ["O", 0.9086, 0.1952, 0.8858], ["O", 0.1905, 0.9527, 0.4902], ["O", 0.6202, 0.3696, 0.5587], ["O", 0.3299, 0.6232, 0.5076], ["O", 0.285, 0.6975, 0.8175], ["Zr", 0.2545, 0.2088, 0.0793], ["Zr", 0.133, 0.4813, 0.0567], ["O", 0.0738, 0.892, 0.2997], ["O", 0.8469, 0.8246, 0.722], ["O", 0.2361, 0.534, 0.6863], ["O", 0.501, 0.5354, 0.6882], ["O", 0.4202, 0.2367, 0.0195], ["Zr", 0.6458, 0.9997, 0.9347], ["O", 0.0244, 0.2348, 0.0975], ["Zr", 0.4849, 0.8507, 0.2549], ["Ga", 0.0097, 0.3103, 0.8866], ["O", 0.5073, 0.651, 0.9575], ["Zr", 0.8286, 0.9581, 0.6227], ["O", 0.1065, 0.1778, 0.3585], ["Zr", 0.4823, 0.9214, 0.6812], ["O", 0.2516, 0.6005, 0.1078], ["O", 0.0224, 0.5859, 0.6015], ["O", 0.9289, 0.0183, 0.4816], ["O", 0.8218, 0.3596, 0.7332], ["Zr", 0.3382, 0.728, 0.9832], ["O", 0.7165, 0.3987, 0.1186], ["O", 0.3389, 0.3484, 0.5658], ["Zr", 0.6075, 0.5334, 0.0479], ["O", 0.5825, 0.221, 0.2295], ["O", 0.7352, 0.167, 0.3915], ["O", 0.3495, 0.4485, 0.8776], ["O", 0.6955, 0.6545, 0.7013], ["Zr", 0.7603, 0.2068, 0.7825], ["O", 0.149, 0.0492, 0.1417], ["O", 0.4113, 0.7537, 0.1455], ["Ga", 0.3542, 0.0858, 0.8317], ["O", 0.5038, 0.772, 0.7605], ["O", 0.5937, 0.0627, 0.0847], ["Zr", 0.6107, 0.0568, 0.4811], ["O", 0.8949, 0.2787, 0.5253], ["O", 0.9, 0.7876, 0.2163], ["O", 0.7769, 0.02, 0.7971], ["Zr", 0.3583, 0.6017, 0.2543], ["O", 0.9412, 0.4239, 0.9878], ["O", 0.1611, 0.3302, 0.9466], ["Zr", 0.0847, 0.7364, 0.1873], ["O", 0.8717, 0.8036, 0.5065], ["O", 0.2634, 0.4685, 0.3423]]}, "run_times": ["r²SCAN and HSE06 on the channel's crystal in our DFT code (4 atoms): 11 s on 16 vCPUs (Intel Xeon).", "melt, quench and vibrations of the glass with PET-MAD, 6 runs (116 atoms): 1,118 to 2,377 s each on 4 vCPUs (AMD EPYC, Intel Xeon).", "r²SCAN relaxation of the glass in our DFT code, 6 runs (116 atoms): 289 to 874 s each on 16 vCPUs (AMD EPYC, Intel Xeon).", "levels of the glass in our DFT code, once with HSE06 and twice with dielectric-dependent PBE0, 6 runs (116 atoms): 383 to 644 s each on 16 vCPUs (AMD EPYC, Intel Xeon).", "melt and quench of the insulator on the channel with PET-MAD, 10 runs (293 atoms): 792 to 1,807 s each on 16 vCPUs (AMD EPYC, Intel Xeon).", "r²SCAN relaxation of the stack in our DFT code, 10 runs (383 atoms): 392 to 703 s each on 16 vCPUs (AMD EPYC, Intel Xeon)."]}